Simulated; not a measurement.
{"material": "amorphous Ga₀.₆Hf₀.₄O₁.₇ on GaN", "family": "amorphous insulators on GaN and silicon carbide", "design": {"channel": "GaN", "host": "Ga", "guest": "Hf", "share": 0.4, "nitrogen": 0}, "what": "one cell of amorphous Ga₀.₆Hf₀.₄O₁.₇", "formula": "Ga24Hf16O68", "method": "Quenched from the melt with the learned potential PET-MAD, which also gave the vibrations, and relaxed with its cell in r²SCAN (our DFT code). The gap with vibrations is from one snapshot, so its difference from the gap at rest is noisy. A gap is at Γ. It passes over one filled level for every 20 anions, and up to as many empty ones that are spread over fewer than ten atoms. The optical permittivity is from r²SCAN in VASP.", "check_against_measurements": {"summary": "Barriers for holes were compared with 18 photoemission values from three groups, mostly of simple oxides on GaN. A change of insulator within one group's values was 0.63 eV off, against 1.03 eV for predicting no change, but among the metal oxides alone it was hardly better than predicting no change. Barriers for electrons failed the same check (1.6 eV off, no better than no change), and oxynitrides, the interface's own dipole and the other properties are unchecked.", "properties": {"barrier for holes": {"bar": "missed, with an error in a change of 0.63 eV, where 0.5 was allowed and predicting no change gives 1.03", "least_change_taken_as_resolved": "0.65 eV"}}, "failed": {"barrier for electrons": "an error in a change of 1.63 eV, against a bar of 0.50 and 1.60 for predicting no change"}}, "known_limit": "Against 12 measured cases on GaN and SiC, ten of this method's conduction edges were within about 0.8 eV, as often high as low. MgO's was about 3 eV too low, and that of an oxide of Al and Ti 1.5 eV too high. So a change in the barrier for electrons between insulators was no better than predicting none.", "caveats": ["By our own rule, a cell is partly crystallised if its cations' strongest Bragg peak is over half a perfect crystal's. Glassy ones have 0.15 to 0.4 of it, and some lie between.", "The hybrid's gaps of these glasses can miss those of real films by about 2 eV either way. Silica's is 9.9 eV against a measured 8.9 (Afanas'ev and Stesmans, 2000), and MgO's barriers on GaN are 2.3 eV for holes and 0.1 for electrons, against a measured 1.2 and 2.8 (Supardan and colleagues, 2019)."], "quench_ps": 14.4, "partly_crystallised": false, "density_g_cm3": 6.848, "optical_permittivity_zz": 3.735, "gap_ev": {"r2scan": 3.495, "hse06": 4.593, "dielectric_dependent_pbe0": 5.51, "dielectric_dependent_pbe0_with_vibrations": 5.39}, "cations": {"Ga": {"anions_around": 4.708, "median_bond_angstrom": 1.913}, "Hf": {"anions_around": 6.438, "median_bond_angstrom": 2.112}}, "largest_force_left_ev_angstrom": 0.049, "structure_from_learned_potential": {"lattice_angstrom": [[11.079, 0.0, 0.0], [0.0, 11.079, 0.0], [0.0, 0.0, 11.079]], "sites_fractional": [["Hf", 0.5816, 0.4115, 0.323], ["Ga", 0.501, 0.3798, 0.6447], ["Hf", 0.8597, 0.423, 0.094], ["O", 0.6349, 0.171, 0.9503], ["Ga", 0.8631, 0.3989, 0.4589], ["O", 0.1108, 0.6461, 0.7277], ["Ga", 0.3761, 0.1983, 0.801], ["Hf", 0.1828, 0.5744, 0.1094], ["O", 0.5992, 0.2271, 0.2845], ["O", 0.7537, 0.3737, 0.2247], ["O", 0.3567, 0.5138, 0.0879], ["Hf", 0.7741, 0.8579, 0.9481], ["O", 0.5354, 0.2879, 0.7796], ["O", 0.3951, 0.612, 0.8152], ["O", 0.2079, 0.552, 0.293], ["O", 0.8694, 0.017, 0.9602], ["Hf", 0.6394, 0.0637, 0.7989], ["O", 0.5832, 0.5267, 0.9305], ["Ga", 0.814, 0.172, 0.9822], ["Hf", 0.1576, 0.7969, 0.6061], ["Ga", 0.0795, 0.4469, 0.34], ["Ga", 0.9328, 0.6989, 0.4579], ["O", 0.1222, 0.41, 0.7099], ["O", 0.2051, 0.365, 0.4454], ["Hf", 0.0698, 0.155, 0.2287], ["O", 0.1871, 0.1153, 0.3617], ["O", 0.2147, 0.2799, 0.1905], ["Ga", 0.5023, 0.5875, 0.0654], ["Ga", 0.3024, 0.2519, 0.3437], ["O", 0.9537, 0.8302, 0.8891], ["O", 0.246, 0.6636, 0.5217], ["O", 0.4009, 0.388, 0.3138], ["O", 0.3361, 0.3659, 0.8585], ["O", 0.3053, 0.1986, 0.6521], ["O", 0.6195, 0.8052, 0.3206], ["Hf", 0.9559, 0.0074, 0.7858], ["O", 0.5288, 0.9635, 0.5306], ["Ga", 0.8201, 0.7959, 0.6737], ["O", 0.6453, 0.7339, 0.5942], ["Ga", 0.6631, 0.9472, 0.2196], ["Hf", 0.8014, 0.1926, 0.2835], ["O", 0.1655, 0.4413, 0.9879], ["O", 0.0447, 0.8276, 0.4488], ["O", 0.0626, 0.7157, 0.0854], ["O", 0.1166, 0.0471, 0.1083], ["Hf", 0.326, 0.5308, 0.4413], ["Ga", 0.8241, 0.2042, 0.6287], ["O", 0.6198, 0.9352, 0.9249], ["O", 0.9423, 0.0853, 0.5995], ["O", 0.8064, 0.5991, 0.1013], ["O", 0.4074, 0.1292, 0.3979], ["Ga", 0.9406, 0.6646, 0.1747], ["O", 0.3217, 0.8753, 0.276], ["O", 0.9888, 0.5298, 0.4568], ["O", 0.8308, 0.1639, 0.7979], ["O", 0.4576, 0.052, 0.7626], ["O", 0.305, 0.917, 0.9978], ["O", 0.4545, 0.7478, 0.0454], ["O", 0.9369, 0.0655, 0.3276], ["O", 0.5015, 0.3123, 0.0677], ["O", 0.5148, 0.0073, 0.1577], ["Ga", 0.2007, 0.0442, 0.9701], ["O", 0.21, 0.6652, 0.9353], ["O", 0.0155, 0.5007, 0.1801], ["Ga", 0.3036, 0.9922, 0.3875], ["Ga", 0.7031, 0.6891, 0.2256], ["Ga", 0.2221, 0.3266, 0.609], ["O", 0.7314, 0.0966, 0.142], ["O", 0.5472, 0.3237, 0.4969], ["O", 0.5893, 0.5658, 0.2051], ["O", 0.6055, 0.5101, 0.6701], ["O", 0.7716, 0.936, 0.7499], ["O", 0.8775, 0.6487, 0.6134], ["Ga", 0.409, 0.9328, 0.6524], ["Hf", 0.5794, 0.6536, 0.7784], ["Ga", 0.6494, 0.8648, 0.474], ["Hf", 0.2427, 0.5127, 0.8187], ["O", 0.8161, 0.8591, 0.5045], ["O", 0.7709, 0.3491, 0.959], ["O", 0.9939, 0.8651, 0.6692], ["O", 0.9211, 0.2366, 0.119], ["O", 0.9564, 0.5472, 0.8773], ["O", 0.256, 0.8584, 0.7494], ["O", 0.741, 0.8272, 0.1271], ["O", 0.6963, 0.031, 0.3657], ["O", 0.5013, 0.564, 0.4333], ["Ga", 0.6384, 0.5866, 0.524], ["Ga", 0.6024, 0.3525, 0.9253], ["Ga", 0.3976, 0.889, 0.1354], ["Hf", 0.5815, 0.1416, 0.4628], ["O", 0.4856, 0.8105, 0.7547], ["O", 0.3481, 0.4505, 0.6185], ["O", 0.877, 0.3709, 0.6273], ["O", 0.6672, 0.1357, 0.6262], ["O", 0.1116, 0.0656, 0.8379], ["O", 0.8571, 0.6988, 0.3102], ["Ga", 0.0409, 0.6959, 0.8964], ["Ga", 0.571, 0.1611, 0.1151], ["O", 0.971, 0.3157, 0.3442], ["O", 0.7741, 0.2457, 0.4559], ["Ga", 0.9429, 0.9716, 0.4738], ["Hf", 0.3498, 0.7846, 0.88], ["Hf", 0.3153, 0.3326, 0.042], ["Hf", 0.9701, 0.5141, 0.7042], ["O", 0.2822, 0.9248, 0.5385], ["O", 0.3196, 0.165, 0.9605], ["O", 0.7295, 0.4979, 0.4219], ["O", 0.7396, 0.7167, 0.8262]]}, "structure_after_r2scan": {"lattice_angstrom": [[11.373, -0.03, -0.052], [-0.03, 10.944, 0.152], [-0.052, 0.152, 10.946]], "sites_fractional": [["Hf", 0.5805, 0.4106, 0.3214], ["Ga", 0.4977, 0.3777, 0.6426], ["Hf", 0.8599, 0.4225, 0.0909], ["O", 0.6321, 0.1673, 0.9538], ["Ga", 0.8576, 0.4062, 0.4566], ["O", 0.1095, 0.6515, 0.7224], ["Ga", 0.3755, 0.1946, 0.8056], ["Hf", 0.1782, 0.5746, 0.1063], ["O", 0.6012, 0.2264, 0.2832], ["O", 0.758, 0.3745, 0.2251], ["O", 0.3519, 0.5169, 0.0884], ["Hf", 0.7767, 0.8499, 0.9463], ["O", 0.5286, 0.2876, 0.7832], ["O", 0.3883, 0.6107, 0.8141], ["O", 0.2035, 0.5529, 0.2917], ["O", 0.8702, 0.0069, 0.9637], ["Hf", 0.6383, 0.0623, 0.8017], ["O", 0.5741, 0.5236, 0.9324], ["Ga", 0.8128, 0.1642, 0.9878], ["Hf", 0.1671, 0.7996, 0.5983], ["Ga", 0.0761, 0.4498, 0.3464], ["Ga", 0.9303, 0.7061, 0.4615], ["O", 0.1237, 0.4119, 0.7041], ["O", 0.204, 0.3633, 0.4432], ["Hf", 0.0716, 0.1513, 0.2317], ["O", 0.1913, 0.1108, 0.3645], ["O", 0.2133, 0.2781, 0.1898], ["Ga", 0.4969, 0.5858, 0.0675], ["Ga", 0.301, 0.2524, 0.3435], ["O", 0.9414, 0.8203, 0.8524], ["O", 0.2533, 0.6613, 0.5198], ["O", 0.4023, 0.3864, 0.31], ["O", 0.3311, 0.3646, 0.8587], ["O", 0.2994, 0.1919, 0.6585], ["O", 0.6298, 0.8005, 0.3238], ["Hf", 0.9541, 0.0128, 0.7815], ["O", 0.5372, 0.9637, 0.531], ["Ga", 0.7955, 0.7846, 0.6808], ["O", 0.647, 0.7368, 0.5933], ["Ga", 0.6696, 0.9449, 0.2182], ["Hf", 0.8088, 0.1922, 0.2902], ["O", 0.1674, 0.4393, 0.9885], ["O", 0.0501, 0.8188, 0.4445], ["O", 0.0555, 0.7163, 0.0733], ["O", 0.1168, 0.0389, 0.1171], ["Hf", 0.3266, 0.5311, 0.4362], ["Ga", 0.8133, 0.2133, 0.6334], ["O", 0.6262, 0.9268, 0.9255], ["O", 0.9308, 0.1036, 0.6047], ["O", 0.8087, 0.6014, 0.0978], ["O", 0.4099, 0.1303, 0.3944], ["Ga", 0.9415, 0.6644, 0.1729], ["O", 0.3295, 0.8736, 0.2728], ["O", 0.9862, 0.5316, 0.4636], ["O", 0.8231, 0.1647, 0.8056], ["O", 0.4603, 0.0506, 0.7653], ["O", 0.3049, 0.9151, 0.9991], ["O", 0.458, 0.7486, 0.0423], ["O", 0.9425, 0.0673, 0.3392], ["O", 0.4997, 0.3119, 0.0686], ["O", 0.5228, 0.0032, 0.1586], ["Ga", 0.1982, 0.0414, 0.9767], ["O", 0.2073, 0.6678, 0.932], ["O", 0.0149, 0.5012, 0.1793], ["Ga", 0.3104, 0.9914, 0.3812], ["Ga", 0.7091, 0.6845, 0.2267], ["Ga", 0.2225, 0.3238, 0.6101], ["O", 0.736, 0.0998, 0.1455], ["O", 0.5461, 0.3231, 0.496], ["O", 0.5925, 0.5652, 0.2018], ["O", 0.5962, 0.5116, 0.6665], ["O", 0.7717, 0.9362, 0.7465], ["O", 0.8803, 0.6549, 0.6213], ["Ga", 0.4166, 0.9338, 0.6501], ["Hf", 0.569, 0.6471, 0.7811], ["Ga", 0.662, 0.8737, 0.4716], ["Hf", 0.2382, 0.5129, 0.818], ["O", 0.825, 0.8594, 0.5102], ["O", 0.7645, 0.3491, 0.9615], ["O", 0.0291, 0.9096, 0.6465], ["O", 0.9245, 0.2355, 0.1211], ["O", 0.9615, 0.5425, 0.8762], ["O", 0.257, 0.862, 0.7483], ["O", 0.7449, 0.827, 0.1278], ["O", 0.6992, 0.0292, 0.3687], ["O", 0.4982, 0.5656, 0.4272], ["Ga", 0.6305, 0.5915, 0.5183], ["Ga", 0.6005, 0.3493, 0.9276], ["Ga", 0.406, 0.8869, 0.1322], ["Hf", 0.5812, 0.1413, 0.4611], ["O", 0.4846, 0.8088, 0.7541], ["O", 0.3489, 0.4442, 0.6125], ["O", 0.8683, 0.3785, 0.63], ["O", 0.6624, 0.1419, 0.6291], ["O", 0.1006, 0.0693, 0.8511], ["O", 0.8606, 0.6956, 0.3091], ["Ga", 0.0403, 0.6971, 0.8885], ["Ga", 0.574, 0.1616, 0.1197], ["O", 0.9666, 0.3196, 0.3503], ["O", 0.768, 0.2526, 0.456], ["Ga", 0.9562, 0.9731, 0.4949], ["Hf", 0.3468, 0.7852, 0.8783], ["Hf", 0.3164, 0.3319, 0.0444], ["Hf", 0.9722, 0.5132, 0.7005], ["O", 0.2971, 0.9204, 0.5339], ["O", 0.3182, 0.1611, 0.9666], ["O", 0.7242, 0.5045, 0.42], ["O", 0.7274, 0.7081, 0.829]]}, "run_times": ["r²SCAN and HSE06 on the channel's crystal in our DFT code (4 atoms): 11 s on 16 vCPUs (Intel Xeon).", "melt, quench and vibrations of the glass with PET-MAD, 6 runs (108 atoms): 5,828 to 6,264 s each on 4 vCPUs (AMD EPYC).", "r²SCAN relaxation of the glass in our DFT code, 6 runs (108 atoms): 236 to 1,474 s each on 16 vCPUs (AMD EPYC, Intel Xeon).", "levels of the glass in our DFT code, once with HSE06 and twice with dielectric-dependent PBE0, 6 runs (108 atoms): 441 to 980 s each on 16 vCPUs (AMD EPYC, Intel Xeon).", "melt and quench of the insulator on the channel with PET-MAD, 10 runs (293 atoms): 971 to 2,574 s each on 16 vCPUs (AMD EPYC, Intel Xeon).", "r²SCAN relaxation of the stack in our DFT code, 10 runs (383 atoms): 378 to 1,233 s each on 16 vCPUs (AMD EPYC, Intel Xeon)."]}